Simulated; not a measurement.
{"formula": "CdSe", "space_group": "P6_3mc", "property": "a dopant's or impurity's charge states, levels and formation energy", "of": {"defect": "Y on Cd's site"}, "series": ["Guests on Cd's site in CdSe (P6_3mc)", "Y on Cd's site in different crystals"], "results": {"r²SCAN+rVV10": {"method": {"name": "r²SCAN+rVV10 supercell at one k-point, searched from several starting structures in PBEsol, corrected for its size, and set against HSE06's band edges, with the energies of the states that are stable or nearly so from a larger supercell of 96 atoms at four k-points", "program": "VASP 6.6.1 for the supercells and the alignment of the band edges, and our DFT code for the host's permittivities, gap in HSE06 and competing phases, with our own scripts for the search, the relaxations and the size correction", "known_error": "As it's run here, 16 levels of single donors were 0.12 eV from measured ones on average, or 39% of their mean depth. It gave no value for 4 more, which may be the harder ones. The tests of the method as it's run here weren't blind: the calculation, and our rules for which values count, were refined after results on those cases had been seen, though nothing was fitted to them. With earlier builds and no larger supercell, a blind test missed our pass mark on 20 donors, whose depths were 0.15 eV from measured ones on average (75% of the mean depth). Formation energies were checked only for 8 interstitial 3d metals in Si, and were 0.43 eV (16%) from measured ones on average, and mostly too low.", "formation_energies": "They are VASP's, all lowered by 0.01 eV, which is our DFT code's difference from it on single points at a charge of +1, each with its own elements. That is because VASP's PAW files here are lighter."}, "values": {"host_band_gap_in_HSE06_eV": 1.58, "stable_charges": [1, 0], "further_charges_may_be_stable": true, "transition_levels": [{"charges": "+1/0", "rests_on": "a hydrogen-like model with r²SCAN's band mass", "above_valence_band_eV": 1.57, "below_conduction_band_eV": 0.02, "kind": "shallow donor"}], "formation_energy_with_fermi_level_at_valence_band_top_eV": {"+1": -0.5, "0": 1.06}, "formation_energy_with_fermi_level_in_mid_gap_eV": 0.29, "growth_for_these_energies": {"favours_the_defect": "most", "chemical_potentials_from_elements_at_0_K_eV": {"Y": -3.31, "Cd": 0.0}, "in_equilibrium_with": ["elemental Cd", "solid Y₂Se₃ from the Materials Project"]}}, "bader_charges": {"method": "Bader's partition of r²SCAN+rVV10's density in our DFT code, on VASP's structures and spins, in units of e. They are usually much smaller than formal charges.", "by_the_cell's_charge": {"+1": {"guest": 1.95, "atom_that_it_replaces": 0.82, "nearest_neighbours": [{"element": "Se", "count": 4, "mean_charge": -0.99, "in_the_perfect_crystal": -0.82}]}}}, "second_code": {"method": "Our DFT code repeated the stable states in r²SCAN+rVV10 as single points on VASP's structures and spins, with its own PAW files and its own energies of the elements. It then searched each for a lower electronic state, with the spin free and the atoms held. The structures, the band edges, any change in a larger supercell and any hydrogen-like estimate are taken from the first calculation, so those aren't checked.", "formation_energy_from_the_elements_in_mid_gap": {"VASP_eV": -3.02, "dft_eV": -3.02, "difference_as_percent": -0.2}, "search_by_charge": {"+1": "It found no state more than 0.05 eV lower."}}}, "HSE06": {"method": {"name": "HSE06 supercell at one k-point, with the atoms relaxed from where r²SCAN+rVV10 left them after a search in PBEsol, and corrected for its size, with r²SCAN+rVV10's changes of energy in a larger supercell of 96 atoms at four k-points", "program": "Our DFT code, after the semilocal runs in VASP 6.6.1, with our own scripts for the search, the relaxations and the size correction", "known_error": "As it's run here, 19 levels of single donors were 0.10 eV from measured ones on average, or 32% of their mean depth. It gave no value for 1 more, which may be the harder ones. The tests of the method as it's run here weren't blind: the calculation, and our rules for which values count, were refined after results on those cases had been seen, though nothing was fitted to them. With an earlier build of VASP, no larger supercell and the atoms held, a blind test missed our pass mark on 20 donors, whose depths were 0.13 eV from measured ones on average (59% of the mean depth)."}, "values": {"host_band_gap_eV": 1.58, "stable_charges": [1, 0], "further_charges_may_be_stable": true, "transition_levels": [{"charges": "+1/0", "rests_on": "a hydrogen-like model with r²SCAN's band mass", "above_valence_band_eV": 1.57, "below_conduction_band_eV": 0.02, "kind": "shallow donor"}]}}, "DD-RSH-CAM": {"method": {"name": "DD-RSH-CAM supercell at one k-point, with the atoms relaxed from where r²SCAN+rVV10 left them after a search in PBEsol, and corrected for its size, with r²SCAN+rVV10's changes of energy in a larger supercell of 96 atoms at four k-points", "program": "Our DFT code, after the semilocal runs in VASP 6.6.1, with our own scripts for the search, the relaxations and the size correction", "known_error": "As it's run here, 20 levels of single donors were 0.15 eV from measured ones on average, or 50% of their mean depth, and mostly too deep. The tests of the method as it's run here weren't blind: the calculation, and our rules for which values count, were refined after results on those cases had been seen, though nothing was fitted to them. With an earlier build of VASP, no larger supercell and the atoms held, a blind test missed our pass mark on 17 donors, whose depths were 0.19 eV from measured ones on average (79% of the mean depth)."}, "values": {"host_band_gap_eV": 2.1, "stable_charges": [1, 0], "further_charges_may_be_stable": true, "transition_levels": [{"charges": "+1/0", "rests_on": "a hydrogen-like model with r²SCAN's band mass", "above_valence_band_eV": 2.09, "below_conduction_band_eV": 0.02, "kind": "shallow donor"}]}}}, "agreement": "The functionals r²SCAN+rVV10, HSE06 and DD-RSH-CAM agree that this defect can turn positive (a donor level), and that it is stable at a charge of +1 and 0. A level counts here however deep it is, and needn't dope the crystal. Further charges may be stable in each. The one level that can be compared is (+1/0): r²SCAN+rVV10, HSE06 and DD-RSH-CAM make it shallow by the same hydrogen-like model, and differ by 1% of the gap. These results aren't independent: the hybrids start from r²SCAN+rVV10's structures and spins, or from each other's, and try no other charge, and r²SCAN+rVV10 takes HSE06's band edges.", "formation_energy_from_the_elements_in_mid_gap": {"about": "The guest comes from its element at 0 K, and any atom that it replaces returns to its own, so no compound limits their chemical potentials. The Fermi level is in the middle of HSE06's gap, and each method has its own lowest charge there. The elements have r²SCAN's structures and magnetic orders in each method, but for weak moments and moves worth under 0.05 eV, and any change that r²SCAN found in a larger supercell is added in each. Unless it's noted otherwise, the r²SCAN and rev-vdW-DF2 values are VASP's, shifted by our DFT code's difference from it on single points in r²SCAN. The HSE06 value comes from the same code and supercells as its levels, with no dispersion forces. The rev-vdW-DF2 value comes from single points in VASP on r²SCAN's structures and spins, at each charge within 0.5 eV of the lowest in r²SCAN. HSE06's and rev-vdW-DF2's formation energies haven't been checked against measurements. HSE06's value rests on elemental Y, and a hybrid is poorly suited to a metal with partly filled d bands.", "r²SCAN+rVV10": {"program": "VASP, shifted towards our DFT code", "charge": 1, "energy_eV": -3.02}, "HSE06": {"program": "our DFT code", "charge": 1, "energy_eV": -2.97, "by_charge_with_fermi_level_at_valence_band_top_eV": {"+1": -3.76}}, "rev-vdW-DF2": {"program": "VASP, shifted towards our DFT code", "charge": 1, "energy_eV": -2.74}, "agreement": {"on_the_sign": "they agree", "spread_eV": 0.28, "spread_as_percent_of_the_mean_size": 10}}, "explaining_quantities": {"about": "These are for the first supercell, and the charges that came out stable, except those whose energy is only an estimate. Each functional relaxes from the last one's structure, and stops once it's predicted to gain under 8 meV more (16 in r²SCAN, after its first step), so distances may be a few hundredths of an Å off its own minimum, or still the last one's. One k-point can split bonds that should be equal, by as much as 6% for a soft centre in a narrow gap, and so a splitting of that size doesn't show a real distortion. A guest's move off its site may be false too. Orbitals are Kohn–Sham ones at the supercell's one k-point, which misses the band edges, and count from that functional's own valence-band top with no correction for the cell's charge, so they aren't transition levels. The nearest atoms needn't all be bonded.", "host_band_edges_on_r²SCAN+rVV10's_structure_with_the_mean_potentials_aligned": {"r²SCAN+rVV10": {"valence_band_top_eV": 0.0, "conduction_band_bottom_eV": 1.07}, "HSE06": {"valence_band_top_eV": -0.29, "conduction_band_bottom_eV": 1.3}}, "host_static_permittivity_in_r²SCAN_principal_values": [9.4, 9.4, 9.9], "r²SCAN+rVV10": {"moments_and_shares": "within VASP's atomic spheres", "nearest_atoms_of_the_replaced_atom_Å": {"Se": [2.64, 2.64, 2.64, 2.65]}, "by_charge": {"+1": {"no_atom_moved_in_this_functional": true, "nearest_atoms_Å": {"Se": [2.72, 2.72, 2.72, 2.72]}, "guest_off_its_site_Å": 0.04, "largest_move_of_a_host_atom_Å": 0.1, "the_cell's_moment_μB": 0, "highest_filled_orbital": {"eV": -0.27, "percent_on_the_guest": 1}, "lowest_empty_orbital": {"eV": 2.1, "percent_on_the_guest": 3}}}}, "HSE06": {"moments_and_shares": "Hirshfeld's and Voronoi's, in our DFT code", "nearest_atoms_of_the_replaced_atom_Å": {"Se": [2.64, 2.64, 2.64, 2.65]}, "by_charge": {"+1": {"no_atom_moved_in_this_functional": true, "nearest_atoms_Å": {"Se": [2.72, 2.72, 2.72, 2.72]}, "guest_off_its_site_Å": 0.04, "largest_move_of_a_host_atom_Å": 0.1, "the_cell's_moment_μB": 0, "highest_filled_orbital": {"eV": -0.29, "percent_on_the_guest": 1}, "lowest_empty_orbital": {"eV": 2.63, "percent_on_the_guest": 2}}}}, "DD-RSH-CAM": {"moments_and_shares": "Hirshfeld's and Voronoi's, in our DFT code", "nearest_atoms_of_the_replaced_atom_Å": {"Se": [2.64, 2.64, 2.64, 2.65]}, "by_charge": {"+1": {"nearest_atoms_Å": {"Se": [2.7, 2.71, 2.71, 2.72]}, "guest_off_its_site_Å": 0.06, "largest_move_of_a_host_atom_Å": 0.09, "the_cell's_moment_μB": 0, "highest_filled_orbital": {"eV": -0.3, "percent_on_the_guest": 1}, "lowest_empty_orbital": {"eV": 3.16, "percent_on_the_guest": 2}}}}}, "structure": {"host": {"relaxed_in": "r²SCAN+rVV10", "relaxed_by": "our DFT code", "cell": {"a": 4.316, "c": 7.043}, "sites": [["Cd", "2b", "1/3", "2/3", 0], ["Se", "2b", "1/3", "2/3", 0.3757]], "starting_structure": "a measured one from the Crystallography Open Database"}, "defect_in_r²SCAN+rVV10": {"supercell_vectors_Å": [[8.633, 0.0, -7.043], [-4.316, 7.476, -7.043], [4.316, 7.476, 7.043]], "the_16_nearest_atoms_from_the_guest_by_charge_Å": {"+1": [["Se", 0.0, 2.57, -0.87], ["Se", 0.01, -0.01, 2.72], ["Se", 2.23, -1.29, -0.86], ["Se", -2.23, -1.3, -0.87], ["Se", 0.01, -0.01, -4.33], ["Cd", 0.01, 2.51, -3.54], ["Cd", -2.17, -1.26, -3.54], ["Cd", 2.18, -1.27, -3.54], ["Cd", 2.2, 3.78, 0.05], ["Cd", -2.21, 3.77, 0.06], ["Cd", -4.37, 0.0, 0.05], ["Cd", -2.16, -3.81, 0.06], ["Cd", 4.38, 0.01, 0.06], ["Cd", -2.18, -1.27, 3.58], ["Cd", 2.18, -3.81, 0.04], ["Cd", 0.0, 2.52, 3.59]]}}}, "notes": {"on all the methods": ["Charges from +1 to −1 were calculated, in a supercell of 48 atoms whose images lie 11.1 Å apart. There, at one mean-value k-point, away from Γ, VASP relaxed 15 defect structures with PBEsol, and then, with r²SCAN+rVV10, the best at each charge that the defect held. A relaxation stops, often at its first step in the second functional, once it is predicted to gain under 4 meV more in the first or 8 meV in the second (16 after its first step), and that gain is counted. One that runs out of steps may have up to 50 meV left. The size correction (after Kumagai and Oba) uses a static permittivity of 9.4 to 10.0 by axis. Of the structures in PBEsol, 4 began from random distortions, at a charge of +1. Where PBEsol left other forms near the best there, the lowest few were relaxed in r²SCAN+rVV10 too. That stage found no clearly lower state that is counted.", "At a charge of −1 the extra electrons spread widely from each of the search's usual starting structures that settled in PBEsol, whose conduction band lies too low. So four distorted starting structures were relaxed again at a k-point where that band lies 0.75 eV higher. None gave a settled structure with those electrons localised in the gap. A DX centre isn't ruled out.", "Only the nearest neighbours are listed, so longer bonds may be left out.", "Every value leaves out spin–orbit coupling, which in r²SCAN+rVV10 narrows the host's gap by 0.12 eV (11%).", "The host was relaxed with its symmetry kept. On a coarser k-mesh that both codes took, VASP's gap with the supercell's PAW files differs from our DFT code's in HSE06 by −0.005 eV (−0.3%), and in DD-RSH-CAM by +0.011 eV (+0.5%).", "DD-RSH-CAM's share of exact exchange comes from the electronic permittivity in r²SCAN, and wasn't made self-consistent. Fitted to the screening in the random-phase approximation on r²SCAN's bands, its inverse range is 1.19 Å⁻¹.", "The search can still miss a lower structure. In 91 settled defects of a random sample, twelve further random starting structures at each charge that they held lowered the least energy at some Fermi level by over 0.1 eV in 11, in r²SCAN's first supercell. The median of those falls was 0.4 eV (17% of the gap), and the largest 1.9 eV. Counting unstable charges too, 27 of 424 states fell by over 0.1 eV. This record's values include no such further random structures.", "To scale any error here, 0.1 eV is 6.3% of this crystal's gap in HSE06. The tests and other runs of ours that the methods' notes cite mostly used earlier builds of the programs."], "on r²SCAN+rVV10": ["Aligned by the mean electrostatic potential, HSE06's valence-band top lies 0.29 eV below r²SCAN+rVV10's, and its conduction-band bottom 0.22 eV above r²SCAN+rVV10's, whose gap is 1.07 eV with the supercell's settings. Unless it is said below, a deep level stays put while those edges move, so its depth changes by that edge's shift.", "With r²SCAN+rVV10, VASP also relaxed the states that are stable or nearly so in a larger supercell, of 96 atoms whose images lie 14.1 Å apart, and corrected them likewise. That changed their energies by −0.01 eV at +1. In that cell they and the perfect crystal were last relaxed with four k-points in place of one, which by itself changed their energies by up to 0.01 eV. The results include those changes, while the structures are the first cell's. Any other charge takes the change of the nearest one that was repeated. Counting from the valence-band top, the first cell alone gave (+1/0) shallow, about 0.017 eV from the conduction-band bottom by a hydrogen-like model.", "The level (+1/0) is shallow: no deeper state of its electron was found by a search that began in PBEsol, and a hydrogen-like model with a calculated band mass of 0.11 free-electron masses binds it by roughly 0.017 eV.", "At a charge of +1, it has 4 Se at 2.72 Å, where Cd had 4 Se at 2.64 Å.", "With the Fermi level less than 0.50 eV above the valence-band top its energy is below zero, so it would form until it had pushed the Fermi level back.", "The chemical potentials rest on energies at 0 K in r²SCAN+rVV10, by our DFT code, of the elements, the host and any competing phases, each relaxed within its symmetry and searched for lower magnetic states in small cells. Those phases were picked from lists of known and predicted crystals by earlier calculations and learned potentials' estimates, so one may have been missed. Unmeasured cells that seem to be only the host with a little of the guest weren't counted."], "on HSE06": ["Our DFT code then relaxed the perfect cell and two of the defect's structures in HSE06, on the same lattice but without dispersion forces. The perfect cell's atoms hardly moved. The valence-band top and the gap of 1.58 eV are HSE06's by our DFT code for the crystal's own cell, whose atoms were relaxed likewise, but on a k-mesh and with its symmetry kept. That hardly changed the gap.", "At each structure's end our DFT code searched for a lower electronic state, with the net spin free. The atoms were held in that search, so it can miss a state that is lower only once they have moved. For the states that count it found none more than 0.03 eV lower.", "With r²SCAN+rVV10, VASP also relaxed the states that are stable or nearly so in a larger supercell, of 96 atoms whose images lie 14.1 Å apart, and corrected them likewise. That changed their energies by −0.01 eV at +1. In that cell they and the perfect crystal were last relaxed with four k-points in place of one, which by itself changed their energies by up to 0.01 eV. HSE06 wasn't run in that cell, and its energies at those charges are given the same changes. Any other charge takes the change of the nearest one that was repeated.", "As the Fermi level rises through the gap, the defect's charge goes from +1 to 0. (+1/0) is shallow: no deeper state of its electron was found, and a hydrogen-like model with a calculated band mass of 0.11 free-electron masses binds it by roughly 0.017 eV. No negative state was found to be stable in the gap.", "Counting from the valence-band top, the study from r²SCAN+rVV10's energies, in the same gap, has (+1/0) shallow, about 0.017 eV from the conduction-band bottom by a hydrogen-like model.", "At a charge of +1, it has 4 Se at 2.72 Å, where Cd had 4 Se at 2.64 Å.", "In HSE06 some of the charge is in a band at a charge of 0, so that state is left out.", "The defect's own relaxation in HSE06 gained 0.00 eV at +1.", "These further numbers aren't settled. A state at a charge of 0 isn't counted, since some of the charge is in a band. If it is counted, then by HSE06's own states, at +1 and 0, (+1/0) lies 0.82 eV inside the conduction band. The energy of so spread an electron depends on the cell. At its one k-point, the perfect crystal's lowest empty level lies 1.09 eV above the conduction-band bottom, and the electron gains up to 0.10 eV by exchange with itself.", "A shallow level's depth isn't the hybrid's own, since the model takes the mass and permittivity that the study in r²SCAN used."], "on DD-RSH-CAM": ["Our DFT code then relaxed the perfect cell and two of the defect's structures in DD-RSH-CAM, on the same lattice but without dispersion forces. The perfect cell's atoms hardly moved. The valence-band top and the gap of 2.10 eV are DD-RSH-CAM's by our DFT code for the crystal's own cell, whose atoms were relaxed likewise, but on a k-mesh and with its symmetry kept. That hardly changed the gap. DD-RSH-CAM's share of exact exchange falls from 100% at short range to 16% at long range, which is the inverse of the crystal's electronic permittivity, and is half way between at 0.4 Å.", "At each structure's end our DFT code searched for a lower electronic state, with the net spin free. The atoms were held in that search, so it can miss a state that is lower only once they have moved. For the states that count it found none more than 0.03 eV lower.", "With r²SCAN+rVV10, VASP also relaxed the states that are stable or nearly so in a larger supercell, of 96 atoms whose images lie 14.1 Å apart, and corrected them likewise. That changed their energies by −0.01 eV at +1. In that cell they and the perfect crystal were last relaxed with four k-points in place of one, which by itself changed their energies by up to 0.01 eV. DD-RSH-CAM wasn't run in that cell, and its energies at those charges are given the same changes. Any other charge takes the change of the nearest one that was repeated.", "As the Fermi level rises through the gap, the defect's charge goes from +1 to 0. (+1/0) is shallow: no deeper state of its electron was found, and a hydrogen-like model with a calculated band mass of 0.11 free-electron masses binds it by roughly 0.017 eV. No negative state was found to be stable in the gap.", "Counting from the valence-band top, the study from r²SCAN+rVV10's energies, in HSE06's gap of 1.6 eV, has (+1/0) shallow, about 0.017 eV from the conduction-band bottom by a hydrogen-like model.", "At a charge of +1, it has 4 Se at 2.71 Å, where Cd had 4 Se at 2.64 Å.", "In DD-RSH-CAM some of the charge is in a band at a charge of 0, so that state is left out.", "The defect's own relaxation in DD-RSH-CAM gained 0.00 eV at +1.", "These further numbers aren't settled. A state at a charge of 0 isn't counted, since some of the charge is in a band. If it is counted, then by DD-RSH-CAM's own states, at +1 and 0, (+1/0) lies 0.67 eV inside the conduction band. The energy of so spread an electron depends on the cell. At its one k-point, the perfect crystal's lowest empty level lies 1.10 eV above the conduction-band bottom, and the electron gains up to 0.26 eV by exchange with itself.", "A shallow level's depth isn't the hybrid's own, since the model takes the mass and permittivity that the study in r²SCAN used."]}, "run_times": ["HSE06 single point, with a search for lower states, in our DFT code (48 atoms): 189 s on 8 vCPUs (AMD EPYC).", "HSE06 relaxation, with a search for lower states, in our DFT code, 3 runs (48 atoms): 92 to 482 s each on 8 vCPUs (AMD EPYC, Intel Xeon).", "HSE06 band edges of the host in our DFT code (4 atoms): 6 s on 16 vCPUs (AMD EPYC).", "HSE06 relaxation of the host's own cell in our DFT code (4 atoms): 55 s on 8 vCPUs (Intel Xeon).", "DD-RSH-CAM single point, with a search for lower states, in our DFT code (48 atoms): 236 s on 8 vCPUs (AMD EPYC).", "DD-RSH-CAM relaxation, with a search for lower states, in our DFT code, 3 runs (48 atoms): 107 to 440 s each on 8 vCPUs (AMD EPYC, Intel Xeon).", "DD-RSH-CAM band edges of the host in our DFT code (4 atoms): 9 s on 16 vCPUs (AMD EPYC).", "DD-RSH-CAM relaxation of the host's own cell in our DFT code (4 atoms): 51 s on 8 vCPUs (Intel Xeon).", "HSE06 single point of a reference in our DFT code, 2 runs (2 atoms): 17 to 20 s each on 8 vCPUs (AMD EPYC).", "r²SCAN+rVV10 single point, with a search for lower states, in our DFT code, 2 runs (48 atoms): 43 to 56 s each on 8 vCPUs (AMD EPYC).", "r²SCAN+rVV10 single point of a reference in our DFT code, 2 runs (2 atoms): 4 to 9 s each on 8 vCPUs (AMD EPYC)."]}